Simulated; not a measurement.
{"material": "amorphous SiO₂/largely crystalline HfO₂ with an oxide layer of 50% Dy and 50% In, at 3.6×10¹⁴ cations/cm²", "family": "thinner and thicker dipole layers between amorphous silica and largely crystalline hafnia", "design": {"dopant": "Dy", "codopant": "In", "share": 50, "cations": 4}, "added_cations_1e14_per_cm2": {"Dy": 1.81, "In": 1.81}, "method": "Learned potentials made this structure. NEP89 quenched the two films, and PET-MAD relaxed them, and then, with every mass set to 25 u, melted the middle of the stack at 5000 K, held it at 3200 K for 4.5 ps, cooled it to 1400 K in 9 ps and then to 100 K, and relaxed it. r²SCAN in our DFT code at 500 eV (PAW, Γ point, dipole correction) then relaxed it for up to 12 steps, towards 0.12 eV/Å. Atoms tagged 0 stayed where the potentials put them, and those tagged 2 moved as one body. The undoped stacks' and crystalline oxides' values were calculated beforehand in our DFT code, with the same PAW files. A threshold shift is the vacuum step of a blank, which is the same stack with a layer of HfO₂, less this stack's. The learned potential is poor for open 4f shells, so it melted Y in place of Dy, and only the DFT relaxation tells the two apart. There Dy is trivalent, with its 4f electrons held in the core, so their levels are left out of the gap. The blank's layer has as many cations as this one. What HSE06 adds to the blank is taken from a blank with eight. No cell was tested for whether bonds still join the silica to the hafnia.", "check_against_measurements": "At this dose the method failed its check. With La, Al and Y, mean shifts from the blank were 0.165 V off, where predicting no shift gives 0.166, though the three came out in the measured order. From the stack with no layer, which wasn't the check's zero, they were 0.05 V off. The measured values were interpolated or scaled from other doses, and the other elements and quantities are unchecked at this one. Measured with Dy alone, in other stacks: about −0.25 V from a 1 nm cap, of which an unknown share reached the interface (Van Elshocht et al., Journal of Vacuum Science and Technology B 27, 209, 2009). No measured shift was compared for In.", "limits": "There is no silicon channel, gate metal or fixed charge, and the layer was put at the interface by hand. The potentials have no explicit long-range electrostatics. PET-MAD's energies favour large dipoles more than r²SCAN's do, so it probably exaggerates differences between layers. The slab's free faces can set its gap. The melt's height is fixed by an assumed volume for each oxide, which the added thickness mostly repeats.", "note": "This is one small glass. Its step scatters from glass to glass by 0.6 to 1.2 V, depending on the layer, so only the mean of many is a prediction. A state's shares are as our DFT code divides it among the atoms, and another division would give other shares.", "caution": "Some of these results are doubtful; see the notes after them.", "zero_of_the_shifts": "The blank only adds HfO₂ to HfO₂, which should shift nothing, yet its vacuum step lies 0.21 ± 0.05 V from that of the stack with no layer, for an unknown cause. So the zero of these shifts is unsure by about that much, and those from the blank were mostly more negative than the measured ones. This layer's mean shift is negative from the blank and positive from the stack with no layer, so the calculation doesn't show which way it moves a threshold.", "threshold_shift_of_all_cells_V": {"mean": -0.118, "standard_error": 0.064, "cells": 128, "mean_from_the_stack_with_no_layer": 0.095}, "r2SCAN": {"vacuum_step_hafnia_less_silica_eV": -1.121, "slab_gap_eV": 2.173, "highest_filled_state_shares": {"Si": 0.07, "O": 0.93, "Hf": 0.0, "Dy": 0.0, "In": 0.0}, "lowest_empty_state_shares": {"Si": 0.03, "O": 0.52, "Hf": 0.05, "Dy": 0.01, "In": 0.39}, "threshold_shift_V": 0.622, "largest_force_left_eV_per_angstrom": 0.07, "dopants": {"Dy": {"effective_coordination_number": 5.04, "oxygen_bond_angstrom": 2.221, "share_of_its_oxygens_on_Si": 0.5, "share_of_its_oxygens_on_Hf": 0.8}, "In": {"effective_coordination_number": 4.02, "oxygen_bond_angstrom": 2.092, "share_of_its_oxygens_on_Si": 0.38, "share_of_its_oxygens_on_Hf": 0.75}}, "Si_O_Si_bridges": 38, "oxygens_on_one_Si": 21, "O_O_bonds": 0}, "structure_from_the_learned_potentials": {"cell_angstrom": [10.5, 10.5, 29.0], "elements": "Si O O Si Si Si Si O O Si Si O Si O O O O O O Si O O Si O O O O Si O Si O Si O O O O O O Si O O O Si O Si O Si Si O Si O Si Si O O Si O O O O O O O Si O Si O O O O O O O O O O Hf O O O O O O Hf Hf O Hf Hf Hf Hf O Hf O O Hf Hf Hf O O O O O O Hf Hf O O O O O O O Hf O O Hf O O O O O Hf O Hf O O O O O O O Hf O Hf O Hf Hf O O O Hf O Hf Hf Dy O O O Dy O O O In In", "tags": "1110011111001010100011011001101010001010101110000111001010011011011101011112112112111111121112112111212211211121221112212111221212211211211122111111111111", "positions_angstrom": [[2.874, 10.332, 10.753], [5.21, 5.233, 10.417], [2.958, 3.72, 12.306], [3.596, 3.694, 6.718], [5.059, 10.08, 8.538], [8.171, 5.841, 15.837], [2.593, 2.218, 12.76], [2.73, 6.562, 12.961], [0.965, 2.007, 12.849], [2.061, 5.102, 12.304], [6.963, 6.134, 8.306], [6.933, 4.547, 8.596], [1.921, 8.009, 12.62], [4.485, 0.013, 5.328], [6.064, 2.197, 13.209], [4.47, 0.942, 7.842], [5.062, 8.137, 14.607], [0.477, 1.61, 7.985], [4.698, 9.013, 7.39], [1.615, 8.083, 7.177], [1.492, 4.902, 14.013], [10.322, 5.894, 9.434], [4.222, 6.594, 6.671], [9.145, 0.801, 13.178], [0.454, 7.728, 12.09], [10.227, 4.294, 7.327], [6.672, 10.283, 8.705], [5.718, 8.593, 13.136], [3.329, 1.192, 11.68], [5.058, 1.201, 6.325], [7.407, 0.821, 11.015], [3.952, 9.093, 5.927], [9.618, 0.209, 9.727], [4.401, 7.62, 5.39], [2.312, 8.982, 5.968], [0.42, 6.954, 7.105], [5.531, 4.951, 13.472], [8.428, 6.353, 7.603], [5.407, 4.019, 9.286], [5.656, 6.439, 7.414], [0.757, 2.698, 16.046], [4.059, 3.789, 8.266], [5.332, 8.898, 16.057], [1.709, 0.199, 9.854], [8.61, 1.411, 10.109], [4.502, 2.638, 5.874], [7.608, 0.792, 7.806], [0.862, 3.185, 7.802], [8.03, 2.126, 8.677], [6.225, 6.355, 11.017], [2.784, 9.069, 11.796], [0.969, 5.022, 10.175], [9.959, 5.845, 7.844], [2.048, 3.235, 6.702], [9.079, 5.904, 14.524], [10.395, 0.1, 8.239], [6.886, 7.041, 9.677], [1.39, 3.783, 9.229], [3.802, 5.15, 6.07], [4.448, 10.094, 10.071], [5.28, 10.093, 12.803], [8.996, 0.065, 7.377], [3.947, 2.396, 16.798], [5.41, 5.136, 15.032], [0.916, 9.347, 7.978], [9.857, 2.135, 12.623], [5.564, 2.705, 10.21], [5.519, 7.488, 11.956], [6.688, 1.162, 6.49], [0.499, 4.682, 11.734], [2.917, 7.122, 7.586], [7.543, 5.736, 11.837], [3.75, 7.683, 20.114], [1.655, 3.328, 18.983], [6.864, 2.8, 18.406], [6.803, 0.29, 23.672], [5.58, 1.165, 11.526], [9.979, 8.714, 17.256], [8.733, 6.066, 22.032], [0.731, 5.701, 16.269], [6.631, 6.117, 15.548], [9.997, 4.026, 21.291], [4.01, 5.656, 15.652], [8.074, 8.611, 18.018], [5.019, 1.712, 15.164], [7.033, 1.21, 15.744], [2.894, 9.08, 18.395], [8.337, 4.47, 18.337], [0.264, 2.35, 20.197], [5.331, 5.866, 22.542], [9.23, 7.761, 19.76], [5.696, 2.186, 20.782], [6.719, 8.175, 19.435], [3.644, 9.458, 22.5], [5.226, 6.782, 19.099], [10.419, 5.95, 20.838], [7.67, 7.644, 21.326], [3.639, 10.431, 19.619], [1.996, 7.775, 16.787], [5.739, 3.708, 15.784], [6.715, 4.868, 23.516], [3.303, 1.843, 14.151], [0.435, 7.567, 21.796], [5.563, 9.909, 22.482], [2.31, 6.512, 15.14], [8.583, 4.268, 16.353], [7.477, 2.733, 21.582], [6.236, 6.137, 20.773], [9.573, 8.836, 14.486], [3.958, 5.154, 18.777], [2.055, 2.529, 21.417], [0.971, 0.605, 19.476], [2.807, 0.601, 21.244], [6.129, 7.937, 22.652], [9.212, 3.348, 13.574], [0.002, 4.14, 15.094], [4.334, 2.649, 19.415], [6.448, 0.322, 20.865], [4.689, 4.153, 21.519], [8.61, 6.607, 17.201], [3.577, 6.598, 23.044], [2.994, 4.09, 20.384], [2.17, 10.438, 17.121], [0.322, 7.045, 17.797], [8.612, 9.324, 21.943], [9.956, 0.858, 21.387], [1.894, 8.386, 14.239], [8.968, 2.453, 23.621], [6.966, 8.964, 16.33], [1.904, 5.692, 21.009], [4.524, 1.344, 22.068], [8.283, 1.429, 17.375], [9.474, 0.538, 16.043], [8.245, 0.982, 22.502], [10.056, 5.416, 18.923], [10.348, 9.458, 20.602], [8.369, 4.109, 22.717], [6.493, 5.317, 18.216], [8.302, 10.462, 18.625], [9.39, 2.706, 18.606], [2.527, 7.725, 21.8], [1.522, 9.656, 21.548], [5.093, 3.709, 17.835], [8.222, 10.276, 14.556], [0.729, 9.651, 15.677], [1.269, 8.175, 19.269], [7.332, 8.72, 13.381], [9.333, 2.496, 11.118], [9.05, 7.367, 12.874], [4.662, 8.184, 17.426], [4.729, 10.365, 15.885], [2.324, 5.727, 10.723], [7.206, 3.916, 12.836], [2.027, 1.943, 17.488]]}, "structure_after_r2SCAN": {"cell_angstrom": [10.5, 10.5, 29.0], "elements": "Si O O Si Si Si Si O O Si Si O Si O O O O O O Si O O Si O O O O Si O Si O Si O O O O O O Si O O O Si O Si O Si Si O Si O Si Si O O Si O O O O O O O Si O Si O O O O O O O O O O Hf O O O O O O Hf Hf O Hf Hf Hf Hf O Hf O O Hf Hf Hf O O O O O O Hf Hf O O O O O O O Hf O O Hf O O O O O Hf O Hf O O O O O O O Hf O Hf O Hf Hf O O O Hf O Hf Hf Dy O O O Dy O O O In In", "tags": "1110011111001010100011011001101010001010101110000111001010011011011101011112112112111111121112112111212211211121221112212111221212211211211122111111111111", "positions_angstrom": [[2.929, 10.365, 10.741], [5.238, 5.238, 10.424], [3.103, 3.753, 12.193], [3.596, 3.694, 6.718], [5.059, 10.08, 8.538], [8.365, 5.848, 15.74], [2.721, 2.278, 12.709], [2.897, 6.577, 12.871], [1.09, 2.094, 12.812], [2.202, 5.13, 12.222], [6.963, 6.134, 8.306], [6.933, 4.547, 8.596], [2.056, 8.011, 12.573], [4.485, 0.013, 5.328], [6.177, 2.227, 13.142], [4.47, 0.942, 7.842], [5.211, 8.136, 14.555], [0.477, 1.61, 7.985], [4.698, 9.013, 7.39], [1.615, 8.083, 7.177], [1.705, 4.906, 13.94], [10.334, 5.903, 9.434], [4.222, 6.594, 6.671], [9.33, 0.8, 13.067], [0.603, 7.702, 12.035], [10.227, 4.294, 7.327], [6.672, 10.283, 8.705], [5.836, 8.628, 13.088], [3.408, 1.221, 11.641], [5.058, 1.201, 6.325], [7.485, 0.846, 11.022], [3.952, 9.093, 5.927], [9.646, 0.202, 9.728], [4.401, 7.62, 5.39], [2.312, 8.982, 5.968], [0.42, 6.954, 7.105], [5.652, 4.961, 13.4], [8.428, 6.353, 7.603], [5.41, 4.032, 9.279], [5.656, 6.439, 7.414], [0.917, 2.715, 15.962], [4.059, 3.789, 8.266], [5.518, 8.908, 15.986], [1.742, 0.207, 9.863], [8.664, 1.431, 10.09], [4.502, 2.638, 5.874], [7.608, 0.792, 7.806], [0.862, 3.185, 7.802], [8.03, 2.126, 8.677], [6.264, 6.367, 11.0], [2.886, 9.119, 11.796], [1.01, 5.049, 10.15], [9.959, 5.845, 7.844], [2.048, 3.235, 6.702], [9.263, 5.925, 14.419], [10.395, 0.1, 8.239], [6.88, 7.062, 9.651], [1.39, 3.783, 9.229], [3.802, 5.15, 6.07], [4.487, 10.101, 10.069], [5.376, 10.137, 12.816], [8.996, 0.065, 7.377], [4.139, 2.408, 16.705], [5.592, 5.138, 14.962], [0.916, 9.347, 7.978], [9.984, 2.172, 12.546], [5.598, 2.709, 10.18], [5.583, 7.526, 11.922], [6.688, 1.162, 6.49], [0.606, 4.716, 11.723], [2.917, 7.122, 7.586], [7.617, 5.769, 11.775], [3.963, 7.667, 20.011], [1.863, 3.322, 18.88], [7.064, 2.797, 18.321], [7.016, 0.277, 23.561], [5.652, 1.187, 11.488], [10.187, 8.724, 17.175], [8.946, 6.053, 21.921], [0.91, 5.702, 16.165], [6.823, 6.116, 15.452], [10.21, 4.013, 21.18], [4.204, 5.647, 15.623], [8.267, 8.619, 17.907], [5.189, 1.715, 15.066], [7.215, 1.21, 15.633], [3.093, 9.07, 18.285], [8.544, 4.452, 18.244], [0.475, 2.338, 20.086], [5.544, 5.853, 22.43], [9.44, 7.754, 19.648], [5.905, 2.176, 20.662], [6.935, 8.163, 19.331], [3.857, 9.445, 22.389], [5.437, 6.775, 18.998], [10.635, 5.939, 20.731], [7.883, 7.631, 21.215], [3.855, 10.41, 19.516], [2.2, 7.76, 16.714], [5.943, 3.703, 15.691], [6.928, 4.855, 23.404], [3.438, 1.905, 14.096], [0.648, 7.554, 21.685], [5.776, 9.896, 22.37], [2.51, 6.502, 15.067], [8.779, 4.279, 16.259], [7.69, 2.72, 21.471], [6.442, 6.126, 20.662], [9.71, 8.832, 14.391], [4.168, 5.149, 18.699], [2.268, 2.516, 21.306], [1.186, 0.595, 19.372], [3.02, 0.588, 21.133], [6.342, 7.924, 22.541], [9.321, 3.354, 13.512], [0.186, 4.146, 14.979], [4.532, 2.638, 19.308], [6.662, 0.309, 20.753], [4.902, 4.14, 21.407], [8.813, 6.627, 17.093], [3.79, 6.585, 22.933], [3.205, 4.078, 20.287], [2.363, 10.428, 17.022], [0.514, 7.04, 17.698], [8.825, 9.311, 21.832], [10.169, 0.845, 21.276], [2.032, 8.361, 14.19], [9.181, 2.44, 23.51], [7.151, 8.964, 16.237], [2.117, 5.679, 20.898], [4.737, 1.331, 21.957], [8.48, 1.439, 17.249], [9.659, 0.539, 15.926], [8.458, 0.969, 22.391], [10.255, 5.407, 18.814], [10.566, 9.439, 20.504], [8.583, 4.096, 22.606], [6.705, 5.318, 18.107], [8.504, 10.472, 18.493], [9.594, 2.697, 18.501], [2.74, 7.712, 21.688], [1.735, 9.643, 21.437], [5.293, 3.714, 17.742], [8.39, 10.292, 14.446], [0.886, 9.646, 15.599], [1.475, 8.163, 19.169], [7.455, 8.761, 13.277], [9.432, 2.531, 11.047], [9.171, 7.382, 12.77], [4.866, 8.182, 17.345], [4.919, 10.377, 15.823], [2.391, 5.751, 10.633], [7.331, 3.938, 12.759], [2.221, 1.942, 17.368]]}, "notes_on_the_results": {"known_limit": "Where our DFT code holds a lanthanide's 4f shell in the core, it uses pslibrary's PAW files with an added f projector. That projector was set by agreement with VASP, so a repeat in VASP isn't wholly independent. "}, "run_times": ["melt and quench of 2 cells with the learned potential PET-MAD, 64 runs (154 atoms): 1,740 to 5,097 s each on 4 vCPUs (AMD EPYC, Intel Xeon).", "r²SCAN relaxation in our DFT code, 128 runs (154 atoms): 79 to 1,364 s each on 16 vCPUs (AMD EPYC, Intel Xeon).", "HSE06 single point in our DFT code, 4 runs (154 atoms): 399 to 471 s each on 16 vCPUs (AMD EPYC)."]}